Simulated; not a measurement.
{"formula": "Y11In6Ge4", "space_group": "I4/mmm", "property": "surface energy and work function", "of": {"face": "(0 0 1)", "termination": "half a plane of Ge, with 4 Y at 1.02 Å beneath it as cut"}, "method": {"name": "r²SCAN on a slab", "program": "dft", "known_error": "In our r²SCAN tests, work functions were 0.2 eV too low on average and up to 0.7 (37 faces of 16 crystals), and five elements' mean surface energies within 21% of measurement; compounds' are untested."}, "notes": ["The surface stress is rough: in our test on one face of a metal, it went from 0.8 to 1.9 N/m with the mesh and the thickness.", "The cut leaves half of one plane on each side, and a face that ends in a whole plane can have very different values.", "The slab is bare and stoichiometric. A learned potential (PET-OMat) chose its cut and starting positions, from which r²SCAN relaxed it. A reconstruction may have been missed, and no other thickness was tried."], "values": {"surface_energy_J_per_m2": 1.17, "work_function_eV": 3.78, "tensile_surface_stress_averaged_over_directions_N_per_m": 0.5, "outer_atoms_move_out_from_slab_middle_A": {"Ge": -0.23}}, "structure": {"cell": {"a": 11.504, "c": 16.328}, "sites": [["Y", "4e", 0, 0, 0.3328], ["Y", "8h", 0.1689, 0.1689, 0], ["Y", "16n", 0, 0.2501, 0.1876], ["Y", "16n", 0, 0.3453, 0.3989], ["In", "8h", 0.3718, 0.3718, 0], ["In", "16m", 0.2063, 0.2063, 0.3294], ["Ge", "4d", 0, 0.5, 0.25], ["Ge", "4e", 0, 0, 0.1228], ["Ge", "8i", 0.3467, 0, 0]], "relaxed_in": "r²SCAN", "starting_structure": "a calculated one from the Materials Project", "slab": {"atoms": 84, "thickness_A": 16.3, "surface_cell": {"a": 11.5, "b": 11.5, "gamma": 90.0}}}, "ground_state": {"method": "r²SCAN", "program": "dft", "energy_above_hull_meV_per_atom": 0, "magnetic_order": "none"}, "notes_on_the_results": {"notes": ["The cut breaks 12.1 Y–In (3.35 Å), 12.1 Y–Y (3.62 to 3.73 Å), 7.6 Y–Ge (3.01 to 3.43 Å) and 3.0 In–In (2.96 Å) bonds per nm², for the two new faces together.", "Another cut of this face gives 1.18 J/m², as the mean of its two sides."]}, "run_times": {"this_property": ["The learned potential PET-OMat, first guess at the structure, which DFT may not use (42 atoms): 12 s on 4 vCPUs (AMD EPYC).", "The learned potential PET-OMat, screening and relaxations of candidate slabs, 4 runs: from 76 s (at most 112 atoms, 1 face) to 8.5 min (at most 164 atoms, 7 faces) on 16 vCPUs (AMD EPYC), summing to 14 min.", "r²SCAN relaxation in a fixed cell, 8 runs (84 atoms, 16 k-points, cell with vacuum): from 2.3 min (5 steps) to 4.9 min (6 steps) on 16 vCPUs (AMD EPYC), summing to 27 min.", "r²SCAN single point, 11 runs: from 75 s (42 atoms, 200 k-points) to 3.7 min (84 atoms, 25 k-points, cell with vacuum) on 16 vCPUs (AMD EPYC), summing to 24 min.", "Together these used 17 vCPU-hours.", "These runs were for 8 cuts of its faces together."]}}